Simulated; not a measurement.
{"formula": "LaPt3Ga4", "space_group": "P4/mmm", "property": "surface energy and work function", "of": {"face": "(0 0 1)", "terminations": ["La, with Pt at 1.36 Å beneath it as cut", "Pt, with 2 Ga at 1.40 Å beneath it as cut"]}, "method": {"name": "r²SCAN on a slab", "program": "dft", "known_error": "In our r²SCAN tests, work functions were 0.2 eV too low on average and up to 0.7 (37 faces of 16 crystals), and five elements' mean surface energies within 21% of measurement; compounds' are untested."}, "notes": ["The surface stress is rough: in our test on one face of a metal, it went from 0.8 to 1.9 N/m with the mesh and the thickness.", "The cut breaks 22.2 La–Ga (3.48 Å), 22.2 La–Pt (3.29 Å) and 5.6 Pt–Pt (2.72 Å) bonds per nm², for the two new faces together.", "The slab's two sides differ, so its energy and stress are their means, and any pair of numbers is in the order of the terminations.", "The slab is bare and stoichiometric. A learned potential (PET-OMat) chose its cut and starting positions, from which r²SCAN relaxed it, with its middle held. A reconstruction may have been missed, and no other thickness was tried.", "The values leave out spin–orbit coupling."], "structure": {"cell": {"a": 4.243, "c": 8.409}, "sites": [["La", "1a", 0, 0, 0], ["Pt", "1b", 0, 0, 0.5], ["Pt", "2h", 0.5, 0.5, 0.1617], ["Ga", "4i", 0, 0.5, 0.3279]], "relaxed_in": "r²SCAN", "starting_structure": "a calculated one from the Alexandria database", "slab": {"atoms": 16, "thickness_A": 16.8, "surface_cell": {"a": 4.24, "b": 4.24, "gamma": 90.0}}}, "values": {"mean_surface_energy_J_per_m2": 1.41, "work_function_eV": [2.23, 4.65], "mean_tensile_surface_stress_averaged_over_directions_N_per_m": 0.2, "outer_atoms_move_out_from_slab_middle_A": [{"La": -0.4}, {"Pt": -0.14}]}, "ground_state": {"method": "r²SCAN", "program": "dft", "energy_above_hull_meV_per_atom": 31, "magnetic_order": "none"}, "notes_on_the_results": {"notes": ["Another cut of this face gives 1.31 J/m²."]}, "run_times": {"this_property": ["The learned potential PET-OMat, first guess at the structure, which DFT may not use (8 atoms): 9 s on 4 vCPUs (AMD EPYC).", "The learned potential PET-OMat, screening and relaxations of candidate slabs, 3 runs (at most 112 atoms): from 29 s (1 face) to 4.3 min (12 faces) on 16 vCPUs, summing to 5.3 min.", "r²SCAN relaxation in a fixed cell, 5 runs (cell with vacuum): from 19 s to 81 s (both of those: 32 atoms, 36 k-points, 5 steps) on 16 vCPUs, summing to 3.4 min.", "r²SCAN single point, 6 runs: from 19 s (16 atoms, 648 k-points) to 99 s (32 atoms, 65 k-points, cell with vacuum) on 16 vCPUs (Intel Xeon), summing to 5.2 min.", "r²SCAN single point, 3 runs (8 atoms): from 28 s (1,352 k-points) to 69 s (1,430 k-points) on 4 vCPUs (Intel Xeon), summing to 2.4 min.", "Together these used 3.9 vCPU-hours.", "These runs were for 5 cuts of its faces together."]}}